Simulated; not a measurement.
{"formula": "La2ZnPdO6", "space_group": "P2_1/c", "property": "point defect", "of": {"defect": "Zr on La's site"}, "method": {"name": "HSE06 supercell at one k-point, with the atoms held where r²SCAN left them after a search in PBEsol, and corrected for its size", "program": "VASP 6.6.1, with our DFT code for the band gap and the permittivities, and pydefect 0.10.1 for the correction"}, "notes": ["Charges from +1 to −1 were calculated, in a supercell of 80 atoms whose images lie 11.2 Å apart. There, at one mean-value k-point, away from Γ, VASP relaxed ten defect structures with PBEsol, and then, with r²SCAN, the best at each charge that the defect held. A relaxation stops, often at its first step in the second functional, once it is predicted to gain under 4 meV more in the first or 8 meV in the second, and that gain is counted. One that runs out of steps may have up to 50 meV left. The size correction (after Kumagai and Oba) uses a static permittivity of 22 to 23 by axis.", "Only the nearest neighbours are listed, so longer bonds may be left out.", "In such a compound of Pd, HSE06's gap may be too wide as well as too narrow, and the levels' depths err with it.", "The remaining notes are on the crystal's structure and ground state.", "The gap of an oxide of Zn, Cd, In or tetravalent Sn in r²SCAN is often half the real one."], "caution": "Some of these results are doubtful; see the notes after them.", "values": {"host_band_gap_eV": 2.94, "stable_charges": [1, 0], "further_charges_may_be_stable": true, "transition_levels": [{"charges": "+1/0", "above_valence_band_eV": 2.16, "below_conduction_band_eV": 0.78}]}, "structure": {"cell": {"a": 5.583, "b": 5.652, "c": 9.673, "beta": 125.22}, "sites": [["La", "4e", 0.2594, 0.0451, 0.7496], ["Zn", "2a", 0, 0, 0], ["Pd", "2d", 0.5, 0, 0.5], ["O", "4e", 0.169, 0.0186, 0.253], ["O", "4e", 0.2573, 0.7064, 0.0448], ["O", "4e", 0.3409, 0.213, 0.0456]], "relaxed_in": "r²SCAN", "starting_structure": "a calculated one from the Alexandria database"}, "ground_state": {"method": "r²SCAN", "program": "our DFT code", "energy_above_hull_meV_per_atom": 0, "magnetic_order": "none"}, "notes_on_the_results": {"notes": ["VASP then ran HSE06 on two of the defect's structures and on the perfect cell, with the atoms held. Those are the states that were stable in r²SCAN or might become so, with any other spin that lay lowest in PBEsol but that neither of the two could hold, and the hybrid hasn't tested any other charge. The valence-band top is the perfect cell's highest level, moved by r²SCAN's step from its k-point to the true top, and the gap of 2.9 eV is HSE06's by our DFT code.", "As the Fermi level rises through the gap, the defect's charge goes from +1 to 0. (+1/0) lies 2.16 eV above the valence-band top and 0.78 eV below the conduction-band bottom. No negative state was found to be stable in the gap (but no starting structure put a second electron into the first one's distortion).", "Counting from the valence-band top, the study from r²SCAN's energies, in the same gap, has (+1/0) at 2.33 eV. That study's energy at a charge of 0 isn't plain r²SCAN's, whose self-interaction tends to spread a carrier. The trapped electron's energy is taken from its orbital, as calculated in the same structure without that carrier. Not all of that study's levels are settled.", "At a charge of +1, it has 8 O at 2.14 to 2.87 Å, where La had 8 O at 2.40 to 2.79 Å. At a charge of 0, with one unpaired electron and 61% of the atoms' spin on one Pd, it has 8 O at 2.03 to 2.98 Å, where La had 8 O at 2.40 to 2.79 Å.", "With self-interaction taken out, the study in r²SCAN traps an electron 0.60 eV from the conduction-band bottom, at a charge of 0. Methods can differ by half an eV or more on such a carrier, even on one structure.", "Where Zr has a partly filled d or f shell, its levels are less sure, since its structures and spins come from semilocal functionals, and a hybrid too can misplace such a shell. At a charge of −1 the extra electrons spread widely from each of the search's usual starting structures that settled in PBEsol, whose conduction band lies too low. So four distorted starting structures were relaxed again at a k-point where that band lies 0.17 eV higher. The lowest structure that kept those electrons localised gave no such state back at the usual k-point, with its atoms held. A DX centre isn't ruled out."], "on_the_method": {"known_error": "Twenty donors' levels were 0.13 eV from measured ones on average, but the eight deeper than 0.1 eV were 0.3 off and the worst 1.2."}}, "run_times": {"this_property": ["Our DFT code, r²SCAN single point (20 atoms, 36 k-points): 16 s on 4 vCPUs (Intel Xeon).", "Our DFT code, HSE06 single point (20 atoms, 32 k-points): 1.9 min on 16 vCPUs (Intel Xeon).", "Our DFT code, r²SCAN single point with band energies (20 atoms, 72 k-points, bands at 4 k-points): 24 s on 4 vCPUs (Intel Xeon).", "Our DFT code, r²SCAN DFPT Γ-point phonons, permittivity and Born charges with their ground state (20 atoms, 75 k-points, further k-points of its own for the field's response): 82 s on 16 vCPUs (Intel Xeon).", "pydefect, finite-size charge corrections, 19 runs: 1 to 3 s each on 4 vCPUs (AMD EPYC), summing to 40 s.", "Its runs, timed or not, include those on the perfect crystal, and the semilocal search for the defect's structures."]}}